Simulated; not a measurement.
{"title": "HCl replacing H on (*Si)₃SiH, on Si(111), with one H on each top Si atom", "sort": "exchange of an end group", "process": "chemical etching, by neutral molecules or atoms in a vacuum, with no ions, light or solvent", "equation": "(*Si)₃SiH + HCl(g) → (*Si)₃SiCl + H₂(g)", "notation": "A star marks an atom that is bound to the rest of the solid, a dot a dangling bond, and (g) one molecule or atom in the gas.", "surface": "Si(111), with one H on each top Si atom.", "molecules": ["HCl, hydrogen chloride"], "series": [{"series": "A molecule breaks one of a surface atom's bonds (the proton's relay: none; the surface: Si(111), with one H on each top Si atom; the site: 1; the bond: to H; the atom's end groups: H; the atom's bonds to the solid: 3)", "what_changes": "the etchant", "here": "HCl"}, {"series": "A molecule breaks one of a surface atom's bonds (the etchant: HCl; the proton's relay: none; the atom's end groups: H; the atom's bonds to the solid: 3; the kind of bond: an end group's)", "what_changes": "the surface and its site", "here": "Si(111), with one H on each top Si atom; site 1; (*Si)₃SiH; bond to H"}], "method": {"slab": "The slab was cut from the bulk crystal, with 3 bilayers and an H-capped back. The lowest bilayer and its H are held. For this record DFT relaxed all but the 27 held atoms of the slab's 72 (Si₅₄H₁₈), in a periodic cell of 11.53 by 11.53 Å at 120° (1.15 nm²) that is 25 Å high.", "dft": "Plane-wave PAW DFT, with a cutoff of 510 eV (around which the plane waves fade out), a 2×2 mesh of k-points shifted from Γ by 0.5 and 0.5 of a step, Gaussian smearing of 0.01 eV and a dipole correction. Each gas is one molecule in a box, at the same cutoff. Structures were converged on r²SCAN+rVV10's own forces, to 0.03 eV/Å unless a doubt says otherwise, by our optimiser, in which a learned potential only chooses the next point. Each energy is then a single point with a search for lower electronic states, magnetic ones included. The values in HSE06-D3(BJ), rev-vdW-DF2, RPBE and ωB97M-V are such single points on r²SCAN+rVV10's structures, and not those methods' own minima or saddles. RPBE has no dispersion term, so can put a state that dispersion binds, as it does a large adsorbed molecule, far too high.", "search": "Paths were searched with the potential PET-MAD (PET-MAD-S 1.6, learned from r²SCAN without spin), with D3(BJ) added. From 1 choice of reacting atoms it relaxed 109 poses with the bonds half made, tried to climb from 15 of them to saddles, and drove the bonds from 10 other starts, and found 25 paths, repeats included. 2 of the lowest paths were then tried in DFT. The record gives one that runs downhill from the gas if there is one, and otherwise the lowest, preferring those without side reactions. Each saddle has a negative curvature in DFT, and was followed down on both sides. A lower path, or another reaction altogether, may exist. Any barrier between the gas and the path's start wasn't searched for in DFT. Beside those counts, a second search from 33 new starts, with another learned potential, offered DFT one further path. The lowest product was also sought by a second search, from new starts.", "clusters": "A value “on a cluster” is the slab's in ωB97M-V, plus the named method's less ωB97M-V's on H11ClSi4, which is cut from each structure around the reacting atoms, with H on its 9 cut bonds. A gas is its own cluster. Those runs are the DFT code's, all-electron and scalar-relativistic, with the functionals in x2c-TZVPPall with added diffuse functions, and with no counterpoise correction. CCSD(T) is on restricted Hartree–Fock orbitals, with a frozen core and frozen natural orbitals, in x2c-TZVPPall, and MP2 adds the step to x2c-QZVPPall with diffuse functions, without extrapolating. Whatever the cluster leaves out, such as most of a molecule's binding by dispersion, stays the hybrid's. As a test of the cut, the change from r²SCAN+rVV10 to ωB97M-V in the barrier differs by 0.00 eV between cluster and slab, or 0% of that value.", "zero_point_terms": "They are harmonic, from the vibrations of 7 atoms at and around the reacting bonds, with all the others held.", "warnings": "The optimiser's points go through the program's interface for dynamics, which can warn of a trajectory's energy whenever the search jumps to an unrelated structure. A real change of electronic state at a given structure shows against its single point, and is then listed as a doubt."}, "known_errors": ["Where 17 saddles from the same search were set against experiments, mostly for small molecules on silicon and metals, r²SCAN+rVV10's energy from the gas was off by 0.38 eV on average (70% of their mean size), and too low in 16. Against seven measured activation energies of eliminations from silanes, halodisilanes and germanes in the gas, r²SCAN+rVV10 with zero-point terms was off by 0.18 eV on average (8%), and missed our mark on the changes between like reactions (0.28 eV off, or about 100% of their mean size). On those molecules ωB97M-V (7%) and CCSD(T) (5%) met our marks. The highest step of one atom's removal didn't predict the measured activation energies of eight whole etches of Si and SiO₂, and missed our mark. Three of those, all by halogens or their atoms, had a stage for which no path to a stable product was found, and the other five were off by 0.8 eV on average (about 80%).", "In a random 44 steps with a whole barrier, a harder search from another seed moved that by a mean 0.04 eV (3%), and lowered no highest saddle by over 0.05 eV, but in two it found only a barrier 0.3 or 0.5 eV (5 or 48%) higher. Of eight with a partial or stray path, it lowered one by 1.05 eV (75% of those barriers' mean). Of 11 with no barrier, it gave a saddle in one. ", "Energies are electronic ones, extrapolated to no smearing, with no zero-point, thermal or entropy terms and no spin–orbit coupling. They hold for this slab and coverage, and the slab's size wasn't varied for this case."], "reacting_bonds": {"mechanism_searched": "The reacting Si atom gains Cl, and the H atom from which it parts gains H.", "site_and_mechanism": "directly", "bonds_to_form": ["Si46–Cl73", "H64–H74"], "bonds_to_break": ["Cl73–H74", "Si46–H64"]}, "outcome": "One saddle was found on the path.", "values": [{"quantity": "barrier", "definition": "The energy of the saddle less that of the path's start.", "eV": {"r²SCAN+rVV10": 1.32, "CCSD(T) on a cluster": 1.62, "HSE06-D3(BJ)": 1.39, "rev-vdW-DF2": 1.25, "RPBE": 1.52, "ωB97M-V": 1.52}, "agreement": "The slab's 4 methods with dispersion span 0.27 eV, or 20% of r²SCAN+rVV10's value.", "zero_point_term_to_add_eV": {"r²SCAN+rVV10": -0.03}}, {"quantity": "saddle's energy from the gas", "definition": "The energy of the saddle less that of the reactants apart. It's negative where the saddle lies below the gas's level.", "eV": {"r²SCAN+rVV10": 1.2, "CCSD(T) on a cluster": 1.5, "HSE06-D3(BJ)": 1.23, "rev-vdW-DF2": 1.12, "RPBE": 1.57, "ωB97M-V": 1.4}, "agreement": "The slab's 4 methods with dispersion agree on the sign, and span 0.28 eV, or 23% of r²SCAN+rVV10's value. RPBE, without dispersion, has the same sign as r²SCAN+rVV10.", "zero_point_term_to_add_eV": {"r²SCAN+rVV10": -0.01}}, {"quantity": "reverse barrier", "definition": "The energy of the saddle less that of the path's end.", "eV": {"r²SCAN+rVV10": 2.1, "CCSD(T) on a cluster": 2.36, "HSE06-D3(BJ)": 2.13, "rev-vdW-DF2": 2.05, "RPBE": 2.21, "ωB97M-V": 2.28}, "agreement": "The slab's 4 methods with dispersion span 0.23 eV, or 11% of r²SCAN+rVV10's value.", "zero_point_term_to_add_eV": {"r²SCAN+rVV10": 0.04}}, {"quantity": "largest rise", "definition": "Each method's own largest rise from one state to a later one, between the reactants and the products, among the states that it calculated. In r²SCAN+rVV10 it's from the path's start to the saddle.", "eV": {"r²SCAN+rVV10": 1.32, "CCSD(T) on a cluster": 1.62, "HSE06-D3(BJ)": 1.39, "rev-vdW-DF2": 1.25, "RPBE": 1.57, "ωB97M-V": 1.52}, "agreement": "The slab's 4 methods with dispersion span 0.27 eV, or 20% of r²SCAN+rVV10's value.", "zero_point_term_to_add_eV": {"r²SCAN+rVV10": -0.03}}, {"quantity": "adsorption energy", "definition": "The energy of the path's start less that of the reactants apart. It's negative where the gas binds, before it reacts. Only places near the reacting sites were searched.", "eV": {"r²SCAN+rVV10": -0.12, "CCSD(T) on a cluster": -0.12, "HSE06-D3(BJ)": -0.17, "rev-vdW-DF2": -0.13, "RPBE": 0.05, "ωB97M-V": -0.12}, "agreement": "The slab's 4 methods with dispersion agree on the sign, and span 0.05 eV, or 42% of r²SCAN+rVV10's value. RPBE, without dispersion, has the opposite sign to r²SCAN+rVV10.", "zero_point_term_to_add_eV": {"r²SCAN+rVV10": 0.02}}, {"quantity": "reaction energy", "definition": "The energy of the products apart less that of the reactants apart. It's negative where the step releases energy. The surface after was relaxed from this path's end, and may not be in its lowest form.", "eV": {"r²SCAN+rVV10": -0.88, "CCSD(T) on a cluster": -0.81, "HSE06-D3(BJ)": -0.85, "rev-vdW-DF2": -0.88, "RPBE": -0.65, "ωB97M-V": -0.84}, "agreement": "The slab's 4 methods with dispersion agree on the sign, and span 0.04 eV, or 5% of r²SCAN+rVV10's value. RPBE, without dispersion, has the same sign as r²SCAN+rVV10.", "zero_point_term_to_add_eV": {"r²SCAN+rVV10": -0.08}}, {"quantity": "reaction energy before anything leaves", "definition": "The energy of the path's end less that of the reactants apart.", "eV": {"r²SCAN+rVV10": -0.9, "CCSD(T) on a cluster": -0.86, "HSE06-D3(BJ)": -0.9, "rev-vdW-DF2": -0.93, "RPBE": -0.64, "ωB97M-V": -0.88}, "agreement": "The slab's 4 methods with dispersion agree on the sign, and span 0.05 eV, or 6% of r²SCAN+rVV10's value. RPBE, without dispersion, has the same sign as r²SCAN+rVV10.", "zero_point_term_to_add_eV": {"r²SCAN+rVV10": -0.05}}, {"quantity": "desorption energy of what leaves", "definition": "The energy of the products apart less that of the path's end. It includes the surface's relaxation afterwards, and no barrier to it was searched for.", "eV": {"r²SCAN+rVV10": 0.02, "CCSD(T) on a cluster": 0.04, "HSE06-D3(BJ)": 0.05, "rev-vdW-DF2": 0.04, "RPBE": -0.01, "ωB97M-V": 0.04}, "agreement": "The slab's 4 methods with dispersion agree on the sign, and span 0.03 eV.", "zero_point_term_to_add_eV": {"r²SCAN+rVV10": -0.03}}], "rate_constants": {"about": "log₁₀ of rates in s⁻¹ over one saddle at one site, by harmonic transition-state theory. Each takes its method's energies, and r²SCAN+rVV10's quantum vibrations of the atoms that the zero-point terms cover, with those under 50 cm⁻¹ raised to that. The spread is that of the methods with dispersion. It isn't the whole error, since tunnelling, other paths, anharmonic motion and the other atoms' entropy are left out. None is given where a barrier is too low for the theory, or from a molecule that the method binds by under 3kT. They haven't been checked against measurements, and aren't rates of growth or etching.", "tables": [{"of": "From the gas over the saddle. It's for a free site and an ideal gas at 1 Torr, and holds while adsorbed molecules mostly desorb again. None is given where they would mostly fill the site.", "rates": [{"celsius": 25, "log10_per_second": {"r²SCAN+rVV10": -17.1, "CCSD(T) on a cluster": -22.2, "HSE06-D3(BJ)": -17.5, "rev-vdW-DF2": -15.7, "RPBE": -23.4, "ωB97M-V": -20.5}, "spread_in_decades": 6.5}, {"celsius": 250, "log10_per_second": {"r²SCAN+rVV10": -8.4, "CCSD(T) on a cluster": -11.3, "HSE06-D3(BJ)": -8.6, "rev-vdW-DF2": -7.6, "RPBE": -12.0, "ωB97M-V": -10.3}, "spread_in_decades": 3.7}, {"celsius": 600, "log10_per_second": {"r²SCAN+rVV10": -3.6, "CCSD(T) on a cluster": -5.4, "HSE06-D3(BJ)": -3.8, "rev-vdW-DF2": -3.2, "RPBE": -5.8, "ωB97M-V": -4.8}, "spread_in_decades": 2.2}]}, {"of": "From the path's start over the saddle. The molecule can desorb instead, so this doesn't rank gases by how readily they react.", "rates": [{"celsius": 25, "log10_per_second": {"r²SCAN+rVV10": -9.8, "CCSD(T) on a cluster": -15.0, "HSE06-D3(BJ)": -11.2, "rev-vdW-DF2": -8.7, "RPBE": null, "ωB97M-V": -13.2}, "spread_in_decades": 6.3}, {"celsius": 250, "log10_per_second": {"r²SCAN+rVV10": null, "CCSD(T) on a cluster": null, "HSE06-D3(BJ)": -1.4, "rev-vdW-DF2": null, "RPBE": null, "ωB97M-V": null}}]}]}, "notes": ["A separate search over sites and conformers found no product of this equation alone that lies more than 0.05 eV below this path's."], "states": {"about": "All of these are r²SCAN+rVV10's, unless a key names another method. An atom's number is its place in the cell, and a bonded neighbour is any atom within about 1.3 times the sum of the covalent radii, which at a saddle can be a mere contact. Energies count from the surface before the step, with any arriving gas far away. An imaginary wavenumber is from DFT's curvature along a direction that the optimiser's model gave, so its size is a lower limit. Stiff vibrations are the harmonic ones above 1300 cm⁻¹, of the atoms around the reacting bonds alone. Bader's charges are left out where their basins were doubtful, and on a slab with covalent bonds between like atoms, where their signs can mislead. Löwdin's are on another scale, and are too positive by the electrons that their orbitals miss, as their mean shows. A slab's gap and edges are those of the whole thin slab at its k-points, surface states and underside included, so they aren't the material's own. Those points omit Γ, so they can overstate even the slab's gap, and serve only to compare states. Where a molecule has no bound empty level, its LUMO is a state of its box. The dipole is the whole cell's, and is positive where its positive end is on top.", "in_order": [{"state": "the surface before the step", "is": "a minimum", "lengths_Å": {"Si46–H64": 1.5}, "stiff_vibrations_per_cm": [2146], "bonded_neighbours_Å": {"Si46": "H64 1.50, Si37 2.35, Si45 2.35, Si43 2.35", "H64": "Si46 1.50"}, "loewdin_charges_e": {"Si46": 0.15, "H64": -0.05, "mean of all atoms": 0.04}, "gap_eV": {"r²SCAN+rVV10": 1.42, "HSE06-D3(BJ)": 1.85}, "band_edges_from_the_vacuum_eV": {"r²SCAN+rVV10": {"highest_filled": -5.04, "lowest_empty": -3.62}, "HSE06-D3(BJ)": {"highest_filled": -5.27, "lowest_empty": -3.42}}, "dipole_e_Å": 0.0}, {"state": "the arriving gas", "is": "a molecule of HCl", "lengths_Å": {"Cl73–H74": 1.28}, "stiff_vibrations_per_cm": [2972], "bonded_neighbours_Å": {"Cl73": "H74 1.28", "H74": "Cl73 1.28"}, "loewdin_charges_e": {"Cl73": -0.19, "H74": 0.28, "mean of all atoms": 0.05}, "homo_lumo_gap_eV": {"r²SCAN+rVV10": 7.77, "HSE06-D3(BJ)": 8.29}}, {"state": "the path's start", "is": "a minimum", "energy_eV": -0.12, "lengths_Å": {"Si46–Cl73": 4.3, "H64–H74": 1.81, "Cl73–H74": 1.29, "Si46–H64": 1.5}, "stiff_vibrations_per_cm": [2090, 2824], "bonded_neighbours_Å": {"Si46": "H64 1.50, Si37 2.34, Si45 2.35, Si43 2.35", "H64": "Si46 1.50", "Cl73": "H74 1.29", "H74": "Cl73 1.29"}, "loewdin_charges_e": {"Si46": 0.16, "H64": -0.08, "Cl73": -0.19, "H74": 0.25, "mean of all atoms": 0.04}, "gap_eV": {"r²SCAN+rVV10": 1.42, "HSE06-D3(BJ)": 1.85}, "dipole_e_Å": -0.19}, {"state": "the saddle", "is": "a saddle", "energy_eV": 1.2, "lengths_Å": {"Si46–Cl73": 2.68, "H64–H74": 0.88, "Cl73–H74": 1.74, "Si46–H64": 1.76}, "angles_deg": {"H74–Cl73–Si46": 45, "H64–Si46–Cl73": 68, "Cl73–H74–H64": 161, "Si46–H64–H74": 86}, "imaginary_wavenumber_per_cm": 720, "stiff_vibrations_per_cm": [1316, 2480], "bonded_neighbours_Å": {"Si46": "H64 1.76, Si45 2.34, Si43 2.36, Si37 2.37, Cl73 2.68", "H64": "H74 0.88, Si46 1.76", "Cl73": "Si46 2.68", "H74": "H64 0.88"}, "loewdin_charges_e": {"Si46": 0.38, "H64": -0.01, "Cl73": -0.44, "H74": 0.19, "mean of all atoms": 0.04}, "gap_eV": {"r²SCAN+rVV10": 1.41, "HSE06-D3(BJ)": 1.83}, "dipole_e_Å": -0.27}, {"state": "the path's end", "is": "a minimum", "energy_eV": -0.9, "lengths_Å": {"Si46–Cl73": 2.09, "H64–H74": 0.74, "Cl73–H74": 4.41, "Si46–H64": 5.91}, "stiff_vibrations_per_cm": [4416], "bonded_neighbours_Å": {"Si46": "Cl73 2.09, Si37 2.35, Si45 2.35, Si43 2.35", "H64": "H74 0.74", "Cl73": "Si46 2.09", "H74": "H64 0.74"}, "loewdin_charges_e": {"Si46": 0.38, "H64": 0.03, "Cl73": -0.25, "H74": 0.04, "mean of all atoms": 0.04}, "gap_eV": {"r²SCAN+rVV10": 1.42, "HSE06-D3(BJ)": 1.84}, "dipole_e_Å": -0.13}, {"state": "the surface after the step", "is": "a minimum", "lengths_Å": {"Si46–Cl73": 2.09}, "bonded_neighbours_Å": {"Si46": "Cl73 2.09, Si45 2.34, Si37 2.34, Si43 2.35", "Cl73": "Si46 2.09"}, "loewdin_charges_e": {"Si46": 0.38, "Cl73": -0.25, "mean of all atoms": 0.04}, "gap_eV": {"r²SCAN+rVV10": 1.42, "HSE06-D3(BJ)": 1.84}, "band_edges_from_the_vacuum_eV": {"r²SCAN+rVV10": {"highest_filled": -5.24, "lowest_empty": -3.83}, "HSE06-D3(BJ)": {"highest_filled": -5.49, "lowest_empty": -3.65}}, "dipole_e_Å": -0.13}, {"state": "the leaving gas", "is": "a molecule of H₂", "lengths_Å": {"H64–H74": 0.74}, "stiff_vibrations_per_cm": [4433], "bonded_neighbours_Å": {"H64": "H74 0.74", "H74": "H64 0.74"}, "loewdin_charges_e": {"H64": 0.04, "H74": 0.04, "mean of all atoms": 0.04}, "homo_lumo_gap_eV": {"r²SCAN+rVV10": 10.91, "HSE06-D3(BJ)": 11.49}}]}, "structures": {"about": "Positions in Å of the reacting groups and the atoms that hold them, with the vacuum along +z. The minima and saddles are r²SCAN+rVV10's. The slab is periodic in its plane, so two bonded atoms may be printed a cell apart.", "the path's start": "Si37 5.78 5.55 13.76; Si43 1.92 5.55 13.77; Si45 3.84 2.21 13.77; Si46 3.85 4.44 14.50; H64 3.88 4.46 16.00; Cl73 2.07 3.35 18.26; H74 2.80 3.77 17.28", "the saddle": "Si37 5.76 5.54 13.71; Si43 1.90 5.54 13.83; Si45 3.84 2.16 13.79; Si46 3.85 4.39 14.50; H64 4.91 4.35 15.91; Cl73 2.52 3.88 16.78; H74 4.19 4.17 16.37", "the path's end": "Si37 5.78 5.55 13.76; Si43 1.91 5.55 13.76; Si45 3.84 2.21 13.76; Si46 3.84 4.44 14.49; H64 8.00 2.18 18.03; Cl73 3.85 4.43 16.58; H74 7.28 2.20 18.23"}, "run_times": ["search for the step's paths with the learned potential PET-MAD and D3(BJ) (74 atoms): 572 s on 16 vCPUs (AMD EPYC).", "starts for a second search with the learned potential PET-MAD and D3(BJ) (74 atoms): 218 s on 8 vCPUs (AMD EPYC).", "searches for saddles and their ends with a learned potential, and not DFT (74 atoms): 18 s on one shared H100.", "single points on a second search's paths with the learned potential PET-MAD and D3(BJ) (74 atoms): 29 s on 4 vCPUs (AMD EPYC).", "r²SCAN+rVV10 relaxation, with the learned potential PET-MAD choosing the steps, 6 runs (72 to 74 atoms): 24 to 63 s each on 16 vCPUs (AMD EPYC).", "r²SCAN+rVV10 single point, with a search for lower electronic states, 9 runs (72 to 74 atoms): 44 to 72 s each on 16 vCPUs (AMD EPYC).", "r²SCAN+rVV10 relaxation of a molecule in the DFT code, with the learned potential PET-MAD choosing the steps, 2 runs (2 atoms): 11 to 17 s each on 8 vCPUs (AMD EPYC).", "r²SCAN+rVV10 single point of a molecule in the DFT code, with a search for lower electronic states, 2 runs (2 atoms): 14 to 25 s each on 8 vCPUs (AMD EPYC).", "r²SCAN+rVV10 search for saddles and their ends in the DFT code, with the learned potential PET-MAD choosing the steps (74 atoms): 475 s on 16 vCPUs (AMD EPYC).", "search for the lowest product with the learned potential PET-MAD and D3(BJ) (74 atoms): 106 s on 16 vCPUs (AMD EPYC).", "first guesses at the step's saddles with the learned potential PET-MAD and D3(BJ) (74 atoms): 187 s on 16 vCPUs (Intel Xeon).", "relaxations with a learned potential, and not DFT (72 atoms): 11 s on one shared H100.", "checks of the proposed structures with the learned potential PET-MAD and D3(BJ) (74 atoms): 18 s on 8 vCPUs (AMD EPYC).", "rev-vdW-DF2 single point of a molecule in the DFT code, with a search for lower electronic states, 2 runs (2 atoms): 8 to 14 s each on 8 vCPUs (AMD EPYC).", "RPBE single point of a molecule in the DFT code, with a search for lower electronic states, 2 runs (2 atoms): 5 to 9 s each on 8 vCPUs (AMD EPYC).", "HSE06-D3(BJ) single point of a molecule in the DFT code, with a search for lower electronic states, 2 runs (2 atoms): 11 to 16 s each on 8 vCPUs (AMD EPYC).", "ωB97M-V single point of a molecule in the DFT code, with a search for lower electronic states, 2 runs (2 atoms): 29 to 43 s each on 8 vCPUs (AMD EPYC).", "rev-vdW-DF2 single point, with a search for lower electronic states (72 atoms): 28 s on 16 vCPUs (AMD EPYC).", "RPBE single point, with a search for lower electronic states (72 atoms): 20 s on 16 vCPUs (AMD EPYC).", "HSE06-D3(BJ) single point, with a search for lower electronic states (72 atoms): 13 s on one H200.", "ωB97M-V single point, with a search for lower electronic states (72 atoms): 29 s on one H200.", "rev-vdW-DF2 single points on 4 structures in the DFT code, with a search for lower electronic states (74 atoms): 206 s on 16 vCPUs (AMD EPYC).", "RPBE single points on 4 structures in the DFT code, with a search for lower electronic states (74 atoms): 122 s on 16 vCPUs (AMD EPYC).", "HSE06-D3(BJ) single points on 4 structures in the DFT code, with a search for lower electronic states (74 atoms): 50 s on one H200.", "ωB97M-V single points on 4 structures in the DFT code, with a search for lower electronic states (74 atoms): 134 s on one H200.", "r²SCAN+rVV10 force constants by finite differences in the DFT code, 5 runs (72 to 74 atoms): 225 to 336 s each on 16 vCPUs (AMD EPYC).", "r²SCAN+rVV10 force constants by finite differences in the DFT code, 2 runs (2 atoms): 21 to 34 s each on 8 vCPUs (AMD EPYC).", "single points of a molecule or a capped cluster in HSE06-D3(BJ), ωB97M-V, r²SCAN+rVV10, in a triple-zeta basis, in the DFT code, 7 runs (2 to 16 atoms): 4 to 16 s each on 8 vCPUs (AMD EPYC, Intel Xeon).", "CCSD(T) of a molecule or a capped cluster in a triple-zeta basis, with MP2 in a quadruple-zeta one, in the DFT code, 7 runs (2 to 16 atoms): 4 to 81 s each on 8 vCPUs (AMD EPYC, Intel Xeon)."]}